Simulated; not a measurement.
{"formula": "La4C2S", "space_group": "R-3m", "property": "optical response and colour of a metal", "method": {"name": "r²SCAN+rVV10", "program": "dft", "known_error": "In our tests on 21 metals, its reflectance near 633 nm missed the measured one by 4 percentage points in the median, but by 19 to 28 in copper, TiN and AuAl₂, and in an earlier test by 38 in VN."}, "notes": ["The spectrum is that of independent particles, without local fields or spin–orbit coupling. The free electrons' damping isn't calculated, but taken as 0.1 eV. The transitions between bands are smeared by 0.1 eV, and their lifetimes, which would smooth peaks and dips, are left out.", "A reflectance is a flat surface's at normal incidence, and the colour is that of its mirror reflection in daylight. They and ε are means over polarisations. The film is free-standing and has that mean ε, and the sunlight is AM1.5G. The sphere is far smaller than the wavelength, and a value for a range is a mean over photon energy.", "Local fields would change ε most for light polarised perpendicular to its layers. r²SCAN+rVV10 misplaces the f levels of La, so the transitions from or to them are unreliable.", "The lowest plasmon is taken as the first energy at which ε₁ rises through zero with an ε₂ under 2, or under 5 if that zero is sharp. The strongest peak of energy loss can lie far higher. Over 8 eV ε₁ often grazes zero, so the plasmon can be many eV wide, and another zero could have counted. Its energy hasn't been tested against measurement."], "structure": {"cell": {"a": 3.885, "c": 41.372}, "sites": [["La", "6c", 0, 0, 0.1164], ["La", "6c", 0, 0, 0.2874], ["C", "6c", 0, 0, 0.4185], ["S", "3a", 0, 0, 0]], "relaxed_in": "r²SCAN+rVV10", "starting_structure": "a calculated one from the Alexandria database"}, "values": {"unscreened_plasma_energy_of_free_electrons_eV": 2.71, "least_unscreened_plasma_energy_over_polarisations_eV": 1.43, "polarisation_of_plasmon_and_onset": "across c", "lowest_plasmon_eV": 11.23, "interband_onset_eV": null, "reflectance_percent": {"450 nm": 32, "550 nm": 44, "633 nm": 40, "650 nm": 39}, "permittivity_at_633_nm": {"ε1": 7.5, "ε2": 12}, "interband_ε2": {"0.5 eV": 23, "0.75 eV": 16, "1 eV": 7.5, "1.25 eV": 6.0, "1.5 eV": 9.2, "2 eV": 13, "3 eV": 7.6, "5 eV": 4.9}, "colour_CIELAB": {"L*": 71, "a*": -8, "b*": 11, "C*": 13}, "sunlight_absorbed_by_an_opaque_piece_percent": 60, "daylight_through_a_10_nm_film_percent": 34, "width_of_hyperbolic_range_eV": 0.0, "absorption_of_a_small_sphere_in_water_um2_per_um3": {"400 to 700 nm": 20, "700 to 1350 nm": 8.2}, "mean_interband_ε2_from_800_to_2500_nm": 11}, "ground_state": {"method": "r²SCAN+rVV10", "program": "dft", "energy_above_hull_meV_per_atom": 34, "magnetic_order": "none"}, "notes_on_the_results": {"notes": ["The free electrons' plasma energy is 2.71 eV (3.2 across c and 1.4 along c). The plasmon is given for light polarised across c, where the crystal conducts best. That polarisation's ε₁ first rises through zero at 0.99 eV, but with an ε₂ of 6.6 that is too damped to count as a plasmon. The lowest zero that is sharp, or has little loss, is the plasmon at 11.23 eV.", "Up to 8 eV, the mean ε₂ of the transitions between bands has local peaks of 13 at 2.2 eV, 7.0 at 3.9 eV and 6.6 at 5.4 eV. For light polarised across c, the ε₂ of the transitions between bands is already over 1 at 0.3 eV, the lowest energy that is looked at, so no onset is given. A clear window, in which it stays under 1 just above the plasmon, is looked for only where the plasmon lies under 5 eV.", "Between 0.5 and 5 eV, a small sphere of it in water absorbs with its most prominent peak at 4.32 eV, where its cross-section for each volume is 50 μm² per μm³ and ε is 0.13 + 5.4i for the polarisation that absorbs most. The sphere's plasmon needs ε₁ near −3.5 and a small ε₂.", "From 0.3 eV, the lowest energy that is looked at, to 0.76 eV, ε₁ is negative for one polarisation and positive for another, and that is the widest of several such stretches. But to count as hyperbolic it has to be larger in size than ε₂ in both, and no such range is 0.05 eV wide. Within that stretch it comes nearest at 0.35 eV, where ε is −64 + 54i across c and 24 + 34i along c."]}, "run_times": {"this_property": ["r²SCAN+rVV10 single point with independent-particle optics (7 atoms, 432 k-points, 129 bands, k·p interpolation between the k-points): 67 s on 4 vCPUs (AMD EPYC)."]}}